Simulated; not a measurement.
{"formula": "NaVSi2O6", "space_group": "C2/c", "property": "the elastic constants, and the bulk, shear and Young's moduli", "method": {"name": "small strains, starting from the crystal as relaxed in r²SCAN+U (U = 1 eV on V)", "program": "our DFT code", "run_in": "r²SCAN+U", "as_run": ["Our DFT code strained the relaxed crystal, in r²SCAN+U."], "in_general": "The cell is strained slightly along each independent direction, its atoms are relaxed, and the elastic constants are read from the stresses, in the ground state's own method and magnetic order. The moduli are Hill's means for a dense polycrystal at 0 K. They say how a perfect crystal gives at first, and nothing of when it yields or breaks. Our DFT code, VASP or ABINIT gives the forces and stresses, and our own scripts fit the constants to them. Outside our DFT code they also relax the atoms, and they correct VASP's stress for its cutoff."}, "notes": ["Our DFT code strained the relaxed crystal, in r²SCAN+U."], "values": {"bulk_modulus_in_GPa": 126, "shear_modulus_in_GPa": 75, "Young's_modulus_in_GPa": 188}, "structure": {"cell": {"a": 9.657, "b": 8.72, "c": 5.303, "beta": 106.69}, "sites": [["Na", "4e", 0, 0.199, 0.25], ["V", "4e", 0, 0.5935, 0.25], ["Si", "8f", 0.2078, 0.091, 0.7581], ["O", "8f", 0.1165, 0.4189, 0.1479], ["O", "8f", 0.1372, 0.2573, 0.6904], ["O", "8f", 0.1475, 0.01, 0.9852]], "relaxed_in": "r²SCAN+U (U = 1 eV on V)", "starting_structure": "a measured one from the Crystallography Open Database"}, "notes_on_the_results": {"notes": ["Elastic constants in GPa (atoms relaxed under strains of about 1%, x along a and y in the plane of a and b): C₁₁ = 228, C₁₂ = 93.1, C₁₃ = 54.8, C₂₂ = 210, C₂₃ = 64.1, C₃₃ = 289, C₄₄ = 69.4, C₅₅ = 52.1, C₆₆ = 99.4, C₁₅ = 12.4, C₂₅ = 15.1, C₃₅ = 15.7, C₄₆ = −3.6.", "A polycrystal, by Hill's mean: bulk modulus 126 GPa, shear modulus 75.2 GPa, Young's modulus 188 GPa, Poisson's ratio 0.25."]}, "run_times": {"this_calculation": ["Our DFT code, r²SCAN+U relaxation in a fixed cell for the elastic constants, 9 runs (20 atoms, 90 k-points, spin-polarised): from 30 s (1 step) to 1.8 min (5 steps) on 16 vCPUs (AMD EPYC), summing to 12 min."]}}